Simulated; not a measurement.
{"formula": "HoAsO4", "space_group": "I4_1/amd", "property": "refractive index and optical absorption", "method": {"name": "r²SCAN by independent particles, moved to HSE06's gap, without excitons, local fields, phonons or spin–orbit coupling", "program": "our DFT code"}, "notes": ["The 4f electrons of Ho are held in the core, so every transition from or to them is missing, and the real crystal can absorb light below these onsets.", "The onsets share the error of HSE06's gap. In our tests on 19 crystals other than halides to which it gave over 6 eV, HSE06 missed the measured gap, mostly an edge of absorption, by 0.65 eV on average, and was usually too narrow.", "The remaining notes are on the crystal's structure and ground state.", "Ho is calculated as trivalent, with its 4f electrons held in the core, so their moment and levels are left out. Its PAW file is pslibrary's, regenerated with an added f projector that was set by agreement with VASP.", "The gap in r²SCAN is usually too narrow, but the 4f levels that are left out, above all Pr's and Tb's, can really lie inside a wide gap, and make the real one narrower still."], "caution": "The crystal's structure or ground state is in some doubt; see the notes after the results.", "structure": {"origin_choice": 2, "cell": {"a": 7.027, "c": 6.264}, "sites": [["Ho", "4a", 0, 0.75, 0.125], ["As", "4b", 0, 0.25, 0.375], ["O", "16h", 0, 0.068, 0.1995]], "relaxed_in": "r²SCAN", "starting_structure": "a calculated one from the Materials Project"}, "values": {"refractive_index_at_long_wavelengths": 1.79, "electronic_permittivity": 3.21, "refractive_index_at_589_nm": 1.81, "refractive_index_at_589_nm_by_polarisation": {"across c": 1.78, "along c": 1.88}, "birefringence_at_long_wavelengths": 0.092, "birefringence_at_589_nm": 0.095, "abbe_number": 59, "onset_of_direct_absorption_at_1_per_μm_eV": 6.42, "onset_above_band_gap_eV": 0.35, "onset_of_direct_absorption_at_10_per_μm_eV": 7.24, "direct_absorption_at_589_nm_per_μm": 0, "efficiency_of_an_ideal_solar_cell_0.5_μm_thick_by_direct_absorption_percent": 0.0}, "ground_state": {"method": "r²SCAN", "program": "our DFT code", "energy_above_hull_meV_per_atom": 0, "magnetic_order_without_4f_moments": "none"}, "notes_on_the_results": {"notes": ["Every transition is moved up by 1.25 eV, which makes the least direct gap 6.07 eV, as in HSE06. That is also its band gap.", "The transition across r²SCAN's least direct gap, at Γ, is forbidden or nearly so: its Kane energy 2|p|²/m is under 0.01 eV. The first transition at that point whose mean Kane energy is 1 eV or more lies 0.33 eV higher.", "Direct absorption that is under 1 per μm, but can still matter in a thick piece, begins at the least direct gap of 6.07 eV.", "Some polarisation reaches 1 per μm at 6.41 eV, and at 6.53 eV all of them do, a spread of 0.13 eV. By axis, it is first reached at 6.41 eV across c and 6.53 eV along c.", "Up to 13 eV, the mean ε₂, smoothed, has peaks of 4.8 at 9.8 eV, 4.8 at 10.3 eV and 4.4 at 11.9 eV.", "The remaining notes are on the crystal's structure and ground state.", "Only estimates put some other structures of this formula higher, so one may still be lower. They rest partly on a stored DFT result in our DFT code's r²SCAN+rVV10, shifted by a fit to the scale of our DFT code's r²SCAN, and partly on a structure that a learned potential relaxed, and DFT didn't."], "on_the_method": {"known_error": "We have no test with 4f electrons held in the core, and in our tests on 54 other crystals with direct gaps over 1.2 eV, it missed the refractive index measured below the gap by 3% on average."}}, "run_times": {"this_property": ["Our DFT code, HSE06 single point with band energies (12 atoms, 32 k-points, bands at 2 k-points): 27 s on 16 vCPUs (AMD EPYC).", "Our DFT code, r²SCAN single point with independent-particle optics, 2 runs (12 atoms, 5×5×5 k-mesh): 8 s (1 k-point for the optics, 33 empty bands) and 59 s (45 empty bands) on 4 vCPUs (AMD EPYC).", "Together these used 12 vCPU-minutes."]}}